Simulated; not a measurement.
{"series": "CHCHCHCHC* → CHCHCHC* + CH*, on the clean faces of conductors", "what_changes": "the face", "about": "These values are gathered from the members' own records, and the series may have further members that aren't given here. A pair of members is compared in the methods that have both. The methods disagree on it if two put it in opposite orders, each by more than any stated margin, and it's otherwise too close to tell if one is within that margin. Signs are counted likewise. A percentage is null where the mean size is within the margin. Agreement between methods doesn't show that they're right.", "quantities": [{"quantity": "the reaction's energy, in eV", "methods_and_checks": ["Plane-wave PAW DFT. rev-vdW-DF2 made the structures and vibrations, from starts that learned potentials proposed, and r²SCAN+rVV10, optB88-vdW and RPBE are single points on those structures. optB88-vdW is close kin to rev-vdW-DF2, so their agreement shows little, and RPBE has no dispersion, so it binds large fragments too weakly. A star marks what is adsorbed. Each fragment is alone in its cell on a clean face, where a film that grows is crowded and rough. Energies are electronic, with no zero-point energy unless they say so. Against 9 binding energies of H, O and small molecules on Ru, Rh and Ir, derived from measurements, the mean absolute error was 0.33 eV (29% of the mean size) in rev-vdW-DF2, 0.49 (43%) in r²SCAN+rVV10, 0.33 (29%) in optB88-vdW and 0.29 (25%) in RPBE. In rev-vdW-DF2, all of them were too strong. RPBE's error is mostly that of NH₃ and two alkanes, which it binds too weakly or not at all. In rev-vdW-DF2, 7 differences between them of over 0.2 eV (0.61 on average) were 25% off, and 100% had the right sign. So rev-vdW-DF2 missed our pass mark (0.2 eV and 25%, with differences under 50% off and 85% right in sign). Trends between faces are barely tested. No measured case had a halogen, a precursor or a large ligand, or was on Mo or a compound."], "members": [{"member": "C54-TiSi₂(111)", "note": "CHCHCHCHC* moves an atom of the slab by 1.07 Å, so it doesn't simply lie on the face as that was cut. CHCHCHC* moves an atom of the slab by 0.76 Å, so it doesn't simply lie on the face as that was cut.", "rev-vdW-DF2": 0.1, "r²SCAN+rVV10": 0.09, "optB88-vdW": 0.25, "RPBE": 0.64}, {"member": "CsCl-type RuSi(110)", "note": "CHCHCHCHC* moves an atom of the slab by 1.34 Å, so it doesn't simply lie on the face as that was cut.", "rev-vdW-DF2": 0.71, "r²SCAN+rVV10": 0.69, "optB88-vdW": 0.98, "RPBE": 1.12}, {"member": "HfSi(210)", "rev-vdW-DF2": 0.11, "r²SCAN+rVV10": 0.07, "optB88-vdW": 0.1, "RPBE": 0.13}, {"member": "Ir(111)", "rev-vdW-DF2": -0.05, "r²SCAN+rVV10": -0.13, "optB88-vdW": 0.01, "RPBE": -0.06}, {"member": "IrAl(110)", "rev-vdW-DF2": 0.3, "r²SCAN+rVV10": 0.28, "optB88-vdW": 0.34, "RPBE": 0.11}, {"member": "NiAl(110)", "rev-vdW-DF2": 0.46, "r²SCAN+rVV10": 0.46, "optB88-vdW": 0.44, "RPBE": 0.6}, {"member": "Pt(111)", "rev-vdW-DF2": 0.06, "r²SCAN+rVV10": 0.03, "optB88-vdW": -0.03, "RPBE": -0.15}, {"member": "Rh(111)", "rev-vdW-DF2": 0.06, "r²SCAN+rVV10": -0.03, "optB88-vdW": 0.15, "RPBE": 0.12}, {"member": "RhAl(110)", "rev-vdW-DF2": 0.68, "r²SCAN+rVV10": 0.62, "optB88-vdW": 0.64, "RPBE": 0.81}, {"member": "Ru(0001)", "rev-vdW-DF2": -0.15, "r²SCAN+rVV10": -0.19, "optB88-vdW": -0.11, "RPBE": -0.12}, {"member": "TiN(100)", "rev-vdW-DF2": 0.88, "r²SCAN+rVV10": 0.84, "optB88-vdW": 0.91, "RPBE": 1.04}, {"member": "TiSi(210)", "rev-vdW-DF2": 0.0, "r²SCAN+rVV10": -0.05, "optB88-vdW": 0.01, "RPBE": 0.06}, {"member": "η₂-CuAl(001)", "rev-vdW-DF2": 0.42, "r²SCAN+rVV10": 0.34, "optB88-vdW": 0.4, "RPBE": 0.55}], "agreement": {"margin": 0.05, "all methods but RPBE": {"on_each_member's_sign": {"agree": 9, "disagree": 0, "too_close_to_tell": 4}, "on_each_pair's_order": {"agree": 65, "disagree": 2, "too_close_to_tell": 11}}, "all methods": {"on_each_member's_sign": {"agree": 9, "disagree": 1, "too_close_to_tell": 3}, "on_each_pair's_order": {"agree": 58, "disagree": 6, "too_close_to_tell": 14}}, "r²SCAN+rVV10 against rev-vdW-DF2": {"on_each_member's_sign": {"agree": 9, "disagree": 0, "too_close_to_tell": 4}, "on_each_pair's_order": {"agree": 68, "disagree": 0, "too_close_to_tell": 10}, "mean_difference": -0.0431, "mean_absolute_difference_as_percent_of_the_mean_size": 14.1, "mean_absolute_difference_in_changes_between_members_as_percent_of_their_mean_size": 8.7}, "optB88-vdW against rev-vdW-DF2": {"on_each_member's_sign": {"agree": 10, "disagree": 0, "too_close_to_tell": 3}, "on_each_pair's_order": {"agree": 66, "disagree": 1, "too_close_to_tell": 11}, "mean_difference": 0.0392, "mean_absolute_difference_as_percent_of_the_mean_size": 21.9, "mean_absolute_difference_in_changes_between_members_as_percent_of_their_mean_size": 26.5}, "RPBE against rev-vdW-DF2": {"on_each_member's_sign": {"agree": 10, "disagree": 1, "too_close_to_tell": 2}, "on_each_pair's_order": {"agree": 59, "disagree": 5, "too_close_to_tell": 14}, "mean_difference": 0.0977, "mean_absolute_difference_as_percent_of_the_mean_size": 52.5, "mean_absolute_difference_in_changes_between_members_as_percent_of_their_mean_size": 59.4}}}, {"quantity": "the barrier, as the rise from the reactants to the highest of them, the top and the products, in eV", "methods_and_checks": ["Plane-wave PAW DFT. rev-vdW-DF2 made the structures and vibrations, from starts that learned potentials proposed, and r²SCAN+rVV10, optB88-vdW and RPBE are single points on those structures. optB88-vdW is close kin to rev-vdW-DF2, so their agreement shows little, and RPBE has no dispersion, so it binds large fragments too weakly. A star marks what is adsorbed. Each fragment is alone in its cell on a clean face, where a film that grows is crowded and rough. Energies are electronic, with no zero-point energy unless they say so. Against 15 barriers of small molecules on Ru, Rh, Ir and NiAl, derived from measurements (three are those of functionals that match molecular beams, one of them RPBE), the mean absolute error was 0.41 eV (46% of the mean size) in rev-vdW-DF2, 0.50 (55%) in r²SCAN+rVV10, 0.35 (39%) in optB88-vdW and 0.16 (18%) in RPBE. On average rev-vdW-DF2 put the 7 from the gas 0.56 eV (77%) too low, the 5 splittings on the surface 0.29 eV (31%) too low and the 3 recombinations 0.28 eV (22%) too high. In rev-vdW-DF2, 29 differences between them of over 0.2 eV (0.87 on average) were 58% off, and 86% had the right sign. So rev-vdW-DF2 missed our pass mark (0.2 eV and 25%, with differences under 50% off and 85% right in sign). RPBE met it. Trends between faces are barely tested. No measured case had a halogen, a precursor or a large ligand, or was on Mo or a silicide."], "members": [{"member": "C54-TiSi₂(111)", "note": "CHCHCHCHC* moves an atom of the slab by 1.07 Å, so it doesn't simply lie on the face as that was cut. CHCHCHC* moves an atom of the slab by 0.76 Å, so it doesn't simply lie on the face as that was cut. The top moves an atom of the slab by 0.8 Å, so it doesn't simply lie on the face as that was cut.", "rev-vdW-DF2": 1.22, "r²SCAN+rVV10": 1.3, "optB88-vdW": 1.34, "RPBE": 1.78}, {"member": "CsCl-type RuSi(110)", "note": "CHCHCHCHC* moves an atom of the slab by 1.34 Å, so it doesn't simply lie on the face as that was cut. The minimum just after the top lies 0.22 eV below the products apart, so the way back from there is that much higher.", "rev-vdW-DF2": 1.14, "r²SCAN+rVV10": 1.22, "optB88-vdW": 1.41, "RPBE": 1.35}, {"member": "HfSi(210)", "rev-vdW-DF2": 1.11, "r²SCAN+rVV10": 1.13, "optB88-vdW": 1.11, "RPBE": 1.18}, {"member": "Ir(111)", "rev-vdW-DF2": 1.13, "r²SCAN+rVV10": 1.17, "optB88-vdW": 1.12, "RPBE": 1.06}, {"member": "IrAl(110)", "rev-vdW-DF2": 1.12, "r²SCAN+rVV10": 1.23, "optB88-vdW": 1.09, "RPBE": 1.12}, {"member": "NiAl(110)", "rev-vdW-DF2": 1.5, "r²SCAN+rVV10": 1.52, "optB88-vdW": 1.56, "RPBE": 1.67}, {"member": "Pt(111)", "rev-vdW-DF2": 1.28, "r²SCAN+rVV10": 1.32, "optB88-vdW": 1.27, "RPBE": 1.2}, {"member": "Rh(111)", "rev-vdW-DF2": 1.15, "r²SCAN+rVV10": 1.19, "optB88-vdW": 1.14, "RPBE": 1.09}, {"member": "RhAl(110)", "rev-vdW-DF2": 1.54, "r²SCAN+rVV10": 1.57, "optB88-vdW": 1.54, "RPBE": 1.72}, {"member": "Ru(0001)", "rev-vdW-DF2": 1.15, "r²SCAN+rVV10": 1.23, "optB88-vdW": 1.13, "RPBE": 1.14}, {"member": "TiN(100)", "rev-vdW-DF2": 1.1, "r²SCAN+rVV10": 1.16, "optB88-vdW": 1.18, "RPBE": 1.33}, {"member": "TiSi(210)", "rev-vdW-DF2": 1.21, "r²SCAN+rVV10": 1.23, "optB88-vdW": 1.23, "RPBE": 1.28}, {"member": "η₂-CuAl(001)", "rev-vdW-DF2": 1.5, "r²SCAN+rVV10": 1.64, "optB88-vdW": 1.42, "RPBE": 1.66}], "agreement": {"margin": 0.05, "all methods but RPBE": {"on_each_member's_sign": {"agree": 13, "disagree": 0}, "on_each_pair's_order": {"agree": 43, "disagree": 7, "too_close_to_tell": 28}}, "all methods": {"on_each_member's_sign": {"agree": 13, "disagree": 0}, "on_each_pair's_order": {"agree": 38, "disagree": 15, "too_close_to_tell": 25}}, "r²SCAN+rVV10 against rev-vdW-DF2": {"on_each_member's_sign": {"agree": 13, "disagree": 0}, "on_each_pair's_order": {"agree": 48, "disagree": 0, "too_close_to_tell": 30}, "mean_difference": 0.0585, "mean_absolute_difference_as_percent_of_the_mean_size": 4.7, "mean_absolute_difference_in_changes_between_members_as_percent_of_their_mean_size": 24.5}, "optB88-vdW against rev-vdW-DF2": {"on_each_member's_sign": {"agree": 13, "disagree": 0}, "on_each_pair's_order": {"agree": 46, "disagree": 4, "too_close_to_tell": 28}, "mean_difference": 0.03, "mean_absolute_difference_as_percent_of_the_mean_size": 4.4, "mean_absolute_difference_in_changes_between_members_as_percent_of_their_mean_size": 52.1}, "RPBE against rev-vdW-DF2": {"on_each_member's_sign": {"agree": 13, "disagree": 0}, "on_each_pair's_order": {"agree": 43, "disagree": 8, "too_close_to_tell": 27}, "mean_difference": 0.11, "mean_absolute_difference_as_percent_of_the_mean_size": 11.6, "mean_absolute_difference_in_changes_between_members_as_percent_of_their_mean_size": 109.4}}}]}